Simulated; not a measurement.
{"material": "amorphous As₄₈Si₈Se₂₆Te₁₈", "family": "selector and phase-change alloys", "design": {"base": "As", "second": "Se", "second_percent": 26, "third": "Te", "third_percent": 18, "fourth": "Si", "fourth_percent": 8}, "nominal_atomic_percent": {"As": 48.0, "Se": 26.0, "Si": 8.0, "Te": 18.0}, "method": "A learned potential (a NEP) cooled 6 melts of about 100 atoms (starting temperature 1200 K) at 0.7 K/ps, under 0.3 GPa, and another, PET-MAD, annealed them. r²SCAN+rVV10 then relaxed each glass's atoms and volume at 0 K. The melts were cooled under a load, which was chosen to bring six trial glasses near their measured densities. So fast a quench leaves more disorder than a real glass has, and the composition may really crystallise or unmix. VASP then calculated the cells in r²SCAN+rVV10 at one k-point, without spin. A cell counts as relaxed if no force is over 0.15 eV/Å. A learned potential proposes how the ions follow a strain or a field, and directions in which it slides are pinned. That can leave one cell's modulus a fifth too high. The moduli are Voigt's averages, an upper bound. Neighbours are counted within 0.4 Å of the sum of their covalent radii but not across four-membered rings, and their means are over the atoms. The mean bond length averages each kind of bond's median. The formation energy is from the elements' crystals and molecules, whose runs had their own cutoff and k-meshes, with no correction. The electrons' responses are plain r²SCAN's. The spectrum is of independent electrons on a finer mesh, with the empty bands raised by HSE06's shift. Tauc's line is fitted where α is 100,000 to 400,000 per cm. The index is at 1550 nm, from that spectrum alone. The index leaves out the defects' absorption, below the Tauc gap or under 0.25 eV in r²SCAN. A nearly gapless cell's index can be a fifth from the others'.", "check_against_measurements": {"summary": "Against measurements on chalcogenide films and glasses, this method's mean error, and its root-mean-square error in a change, were: density 3% low and 4% (32 cases, and 1 with no value); Young's modulus 14% low and 20% (32 cases); index 7% high and 11% (18 cases); dielectric constant κ 4% high and 24% (8 cases, and 2 with no value); Tauc gap 22% low and 29% (27 cases). Over amorphous materials of all sorts, they were 1% high and 2% for 50 bond lengths, and 1% high and 13% for 53 coordination numbers. Between like materials the Tauc gap did no better than predicting no change. There were too few cases to judge dielectric constant κ. No formation energy or thermal conductivity was compared.", "properties": {"density": {"bar": "met", "least_change_taken_as_resolved": "10%"}, "Young's modulus": {"bar": "missed, with an error in a change of 20%, against a bar of 13% and 44% for predicting no change", "least_change_taken_as_resolved": "22%"}, "refractive index": {"bar": "missed, with an error in a change of 11%, against a bar of 3.5% and 22% for predicting no change", "least_change_taken_as_resolved": "13%"}, "mean bond length": {"bar": "missed, with an error in a change of 2.7% among films, against a bar of 2% and 22% for predicting no change", "least_change_taken_as_resolved": "4%"}, "mean coordination number": {"bar": "missed, with an error in a change of 13% (15% among films), against a bar of 10% and 69% for predicting no change", "least_change_taken_as_resolved": "17%"}}, "failed": {"Tauc gap, between like materials": "an error in a change of 29%, against a bar of 9% and 24% for predicting no change"}}, "remarks": ["Tauc's line is fitted to the cells' mean r²SCAN spectrum of independent electrons, raised by that much, where α is 100,000 to 400,000 cm⁻¹."], "density_g_per_cm3": {"mean": 4.592, "standard_error": 0.034, "cells": 6}, "youngs_modulus_gpa": {"mean": 19.038, "standard_error": 1.524, "cells": 6}, "refractive_index": {"mean": 3.276, "standard_error": 0.061, "cells": 4}, "static_dielectric_constant": {"mean": 13.266, "standard_error": 0.631, "cells": 4}, "tauc_gap_ev": {"mean": 1.095, "standard_error": 0.051, "cells": 4}, "mean_coordination": {"mean": 2.643, "standard_error": 0.003, "cells": 6}, "mean_bond_length_angstrom": {"mean": 2.48, "standard_error": 0.001, "cells": 6}, "formation_energy_ev_per_atom": {"mean": -0.014, "standard_error": 0.002, "cells": 6}, "reuss_lower_bound_on_youngs_modulus_gpa": 17.044, "neighbours": {"As": {"As": {"number": 1.722, "median_distance_angstrom": 2.498}, "Se": {"number": 0.58, "median_distance_angstrom": 2.431}, "Si": {"number": 0.111, "median_distance_angstrom": 2.399}, "Te": {"number": 0.594, "median_distance_angstrom": 2.642}}, "Se": {"As": {"number": 1.071, "median_distance_angstrom": 2.431}, "Si": {"number": 0.865, "median_distance_angstrom": 2.29}, "Te": {"number": 0.038, "median_distance_angstrom": 2.601}}, "Si": {"As": {"number": 0.667, "median_distance_angstrom": 2.399}, "Se": {"number": 2.812, "median_distance_angstrom": 2.29}, "Te": {"number": 0.521, "median_distance_angstrom": 2.528}}, "Te": {"As": {"number": 1.583, "median_distance_angstrom": 2.642}, "Se": {"number": 0.056, "median_distance_angstrom": 2.601}, "Si": {"number": 0.231, "median_distance_angstrom": 2.528}, "Te": {"number": 0.167, "median_distance_angstrom": 2.787}}}, "spectrum": {"note": "Near and below the gap it includes the defect states that so fast a quench leaves.", "photon_energy_ev": [0.1, 0.6, 1.1, 1.6, 2.1, 2.6, 3.1, 3.6, 4.1], "epsilon_2": [0.0, 0.068, 1.649, 2.779, 5.962, 8.378, 10.107, 10.83, 11.059]}, "notes_on_the_results": {"remarks": ["HSE06's highest filled and lowest empty levels at Γ, which may be a defect's, lie 0.62, 0.73, 0.92, 1.17 eV apart in the cells. It puts the six levels on each side of the gap 0.40 eV further apart, on average, than r²SCAN does.", "The cells' own indices are 3.269, 3.206, 3.444, 3.180, and those cells' mean density is 4.556 g/cm³."]}, "run_times": ["melt and quench on a learned NEP in LAMMPS, and an anneal on PET-MAD-S 1.6, 6 runs (100 atoms): 1,048 to 1,496 s each on 4 vCPUs (AMD EPYC).", "r²SCAN+rVV10 relaxation in VASP, 6 runs (100 atoms): 528 to 1,091 s each on 16 vCPUs (AMD EPYC, Intel Xeon).", "r²SCAN response to a field in VASP, 4 runs (100 atoms): 1,435 to 3,596 s each on 16 vCPUs (AMD EPYC, Intel Xeon).", "r²SCAN+rVV10 force constants in VASP, 4 runs (100 atoms): 399 to 676 s each on 16 vCPUs (AMD EPYC, Intel Xeon).", "r²SCAN+rVV10 elastic constants in VASP, 6 runs (100 atoms): 645 to 1,472 s each on 16 vCPUs (AMD EPYC, Intel Xeon).", "HSE06 levels in VASP, 4 runs (100 atoms): 177 to 246 s each on 16 vCPUs (AMD EPYC).", "r²SCAN optical spectrum in VASP, 4 runs (100 atoms): 398 to 810 s each on 16 vCPUs (AMD EPYC, Intel Xeon)."]}